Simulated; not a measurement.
{"formula": "Am2Ti2O5S2", "space_group": "I4/mmm", "property": "band gap", "method": {"name": "HSE06, without phonons or spin–orbit coupling", "program": "our DFT code", "known_error": "We have no test on such magnets, and in our tests on four magnetic dioxides of actinides HSE06 missed the measured gap by 0.3 eV on average."}, "notes": ["With americium this gap may depend on the code: in our one test, of its diiodide, VASP's was 0.4 eV narrower than our DFT code's.", "HSE06 with spin–orbit coupling isn't set up here for magnets.", "Spin–orbit coupling, which is left out, splits a partly filled f shell, and may change this gap markedly.", "Coordinates of k are in the reciprocal axes of the conventional cell.", "The remaining notes are on the crystal's structure and ground state.", "Nearly all the compounds of Am from which the hull is built are copies of like elements' compounds, so a missing competing phase is likelier than usual.", "A partly filled 5f shell has several states in r²SCAN, and a calculation can end in one that is up to 0.1 eV per atom above the lowest, with another gap and another ranking of the magnetic orders. In our tests against measurement, r²SCAN bound trivalent americium too weakly, by about 0.8 eV for each Am atom, and tetravalent by 0.4. So it can make americium divalent where it really isn't.", "The ground state's moments on americium are the spins alone, without the orbital moments that spin–orbit coupling brings. In trivalent americium, the usual kind, the orbital moment cancels the spin, so americium may really have no moment.", "r²SCAN puts the filled 5f levels of americium too high and the empty ones too low, which can close a gap, and then makes its magnetic order unreliable.", "Without a U, r²SCAN can turn an insulating oxide or halide with moments into a metal.", "r²SCAN can give a metal moments that are too large, or that the real one lacks, and can choose the wrong order."], "caution": "The crystal's structure or ground state is in some doubt; see the notes after the results.", "values": {"band_gap_eV": 0.79, "gap_type": "direct", "valence_top_at": "zone-boundary point k = (0, 0, 1)", "conduction_bottom_at": "zone-boundary point k = (0, 0, 1)", "least_direct_gap_eV": 0.79, "band_gap_with_spin_orbit_eV": null}, "structure": {"cell": {"a": 3.826, "c": 23.062}, "sites": [["Am", "4e", 0, 0, 0.3343], ["Ti", "4e", 0, 0, 0.0779], ["O", "2a", 0, 0, 0], ["O", "8g", 0, 0.5, 0.097], ["S", "4e", 0, 0, 0.2037]], "relaxed_in": "r²SCAN", "starting_structure": "a calculated one, made by putting other elements into a structure from the Materials Project or the Crystallography Open Database, with its cell estimated from like compounds, by learned potentials and a fit to DFT's volumes"}, "ground_state": {"method": "r²SCAN", "program": "our DFT code", "energy_above_hull_meV_per_atom": 0, "band_gap_eV": 0.0, "band_gap_with_spin_orbit_eV": 0.0, "magnetic_order": "ferromagnetic", "kind_of_order_is_decided_in_this_method": false}, "notes_on_the_results": {"notes": ["Both edges belong to the majority spin.", "The valence bands are as high at Γ, to within 0.01 eV.", "The structure was relaxed as a metal's, since r²SCAN leaves it no gap.", "The remaining notes are on the crystal's structure and ground state.", "One compound that might be among its lowest competing phases, Am₁₀OS₁₄ (structure by analogy, space group I4_1/acd, with 100 atoms in its primitive cell), went uncalculated, so the energy above the hull may be too low.", "The magnetic order is undecided, since the lowest states are too close to rank with confidence.", "Spin–orbit coupling takes the ground state's density of states at the Fermi level from 0.06 to 0.08 per eV per atom."]}, "run_times": {"this_property": ["Our DFT code, HSE06 single point with band energies, 5 runs (11 atoms, 147 k-points, spin-polarised): from 3.0 min (bands at 3 k-points) to 11 min (bands at 10 k-points) on 16 vCPUs, summing to 28 min.", "Our DFT code, PBEsol+U single point, 2 runs (11 atoms, 25 k-points, spin-polarised): 13 to 20 s each on 4 vCPUs (Intel Xeon).", "Our DFT code, PBEsol+U search for the lowest filling of the orbitals (11 atoms, 25 k-points, spin-polarised, light settings): 32 s on 4 vCPUs (Intel Xeon).", "Together these used 7.6 vCPU-hours."]}}